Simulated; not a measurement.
{"formula": "Y2Rh3PtSi4", "space_group": "P-4m2", "property": "orbital make-up of the electronic states", "method": {"name": "r²SCAN, with Löwdin's projections of the states", "program": "our DFT code", "known_error": "In our tests on 61 crystals, our DFT code and VASP agreed within 0.05 eV on a centre and 1 point on a share nine times in ten, but another choice of orbitals often changes a share by 10 to 60% of itself, and typically moves a centre by 0.1 eV, or by 0.3 for an early metal's d and 0.7 for a metal's p."}, "notes": ["Our DFT code projects the states on free atoms' orbitals, made orthogonal by Löwdin's method, and our own script averages over energy, so counts and shares are approximate.", "A shell's centre is the mean energy of the middle 80% of its filled states, over all its element's atoms, and its marks are the means around their 10% and 90% points. Its count includes its share of the bonds, so a formally empty shell has one too.", "Energies are from the Fermi level, and states are counted down to −12 eV, or −17 for Y 4d and Si 3p. A shell may have gaps between its marks, so its centre is a mean and needn't be a level. Weight in a distant band can pull a mark far out, and the centre too.", "Densities of states are of both spins, and are converged to about 5%, except beside narrow peaks and in dips. Those at the Fermi level are averaged over about 0.1 eV, so beside a steep edge they take in its tail.", "The rest of the states lies in shells that aren't named, such as most elements' outer s, or in no orbital, as between the atoms. Most metals' empty p shells aren't projected on, so their neighbours' counts and shares take in part of that weight.", "The d shell of Y is wide enough to take in part of the neighbours' states, so its weight in the filled states and at the Fermi level can be too high.", "These states are calculated without spin–orbit coupling, which would split Pt 5d."], "values": {"filled_shells": {"Y 4d": {"electrons_per_atom": 2.1, "centre_eV": -2.77, "lower_mark_eV": -7.9, "upper_mark_eV": -0.3}, "Rh 4d": {"electrons_per_atom": 8.4, "centre_eV": -3.29, "lower_mark_eV": -5.6, "upper_mark_eV": -1.4}, "Pt 5d": {"electrons_per_atom": 8.9, "centre_eV": -4.57, "lower_mark_eV": -6.5, "upper_mark_eV": -2.4}, "Si 3p": {"electrons_per_atom": 2.8, "centre_eV": -3.92, "lower_mark_eV": -6.8, "upper_mark_eV": -0.7}}, "states_at_the_fermi_level_per_eV_per_atom": 0.38, "mean_states_per_eV_per_atom_in_ranges_from_the_fermi_level": {"−1.5 to 0 eV": 0.5, "−0.3 to 0 eV": 0.49, "0 to 0.3 eV": 0.4, "0 to 1.5 eV": 0.38}, "shares_at_the_fermi_level_percent": {"Si 3p": 30, "Y 4d": 29, "Rh 4d": 27, "Pt 5d": 5, "the rest": 9}, "states_at_the_fermi_level_per_eV_per_atom_of_its_element": {"Y 4d": 0.55, "Rh 4d": 0.34, "Pt 5d": 0.2, "Si 3p": 0.28}}, "structure": {"cell": {"a": 4.075, "c": 9.943}, "sites": [["Y", "2g", 0, 0.5, 0.2583], ["Rh", "1a", 0, 0, 0], ["Rh", "2g", 0, 0.5, 0.6266], ["Pt", "1b", 0.5, 0.5, 0], ["Si", "1c", 0.5, 0.5, 0.5], ["Si", "1d", 0, 0, 0.5], ["Si", "2g", 0, 0.5, 0.8625]], "relaxed_in": "r²SCAN", "starting_structure": "a calculated one from the Alexandria database"}, "ground_state": {"method": "r²SCAN", "program": "our DFT code", "energy_above_hull_meV_per_atom": 72, "magnetic_order": "none"}, "notes_on_the_results": {"notes": ["Within 1.5 eV of the Fermi level the density of states, per eV and atom and averaged over about 0.1 eV, is highest (0.66) at −0.35 eV. Within 1.5 eV of the Fermi level it is lowest (0.25) at +1.20 eV."]}, "run_times": {"this_property": ["Our DFT code, r²SCAN single point with density of states (10 atoms, 324 k-points, 1,792-point k-mesh for the density of states): 24 s on 16 vCPUs (AMD EPYC)."]}}